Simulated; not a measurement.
{"formula": "Zn7Mo6O24", "space_group": "P-1", "property": "relaxed structure and formation energy", "method": {"name": "r²SCAN+U (U = 2.7 eV on Mo)", "program": "dft", "known_error": "On oxides and halides with a U in our tests, it missed measured formation enthalpies by 0.03 eV per atom and volumes by 1% on average. Its competing phases and elements may have used any of our builds. Put on one zero, their energies agreed within 0.13 meV per atom in nine of ten, but about one magnetic run in fifty ended in another state."}, "notes": ["The hull is built from a list of measured and predicted phases of these elements, in the same method. Most of those were relaxed by a learned potential and then loosely by DFT, which in a few left the potential's cell as it was.", "The energies of the metals with a U, and of O₂, F₂ and Cl₂, each have a shift that is fitted to measured formation enthalpies.", "A label such as Zn1 counts that element's sites, in the structure's order.", "The formation energy is relative to hcp Zn, Mo's fitted energy and O₂'s fitted energy.", "Our list of phases has no other structure of this formula, so none was compared.", "The relaxed crystal is itself among the listed phases, one from the Materials Project.", "The gap in r²SCAN+U may be too narrow, but a U on Mo or W can also open a gap in a crystal that is really a metal.", "r²SCAN+U can choose the wrong magnetic order, or give one to a crystal that really has none.", "A U can give moments to a compound with one d electron that really has none, as it does the metal SrVO₃, and VO₂, whose ions really pair."], "caution": "Some of these results are doubtful; see the notes after them.", "values": {"formation_energy_eV_per_atom": -1.823, "energy_above_hull_meV_per_atom": 65, "band_gap_eV": 1.33, "gap_is_direct": false, "least_direct_gap_eV": 1.37, "density_g_per_cm3": 4.61, "volume_Å3_per_atom": 13.79, "magnetic_order": "antiferromagnetic", "kind_of_order_is_decided_in_this_method": true, "net_moment_μB_per_formula_unit": 0.0, "dimensions_of_bonding": 3, "is_polar": false, "nearest_neighbours_Å": {"Mo–O": 1.74, "Zn–O": 1.9}, "neighbours": {"Zn1": "4 O (2 at 1.90 and 2 at 2.14 Å, the nearest two 180° apart) [ZnO₄ square, uneven bonds, angles 87 to 93°; 2 more O at 2.78 Å]", "Zn2 and Zn4": "6 O at 2.00 to 2.32 Å [ZnO₆ octahedron, uneven bonds, angles 76 to 106°]", "Zn3": "5 O at 1.95 to 2.16 Å [distorted ZnO₅ trigonal bipyramid]", "Mo1": "4 O at 1.79 to 1.87 Å [MoO₄ tetrahedron, angles 101 to 119°]", "Mo2 and Mo3": "4 O at 1.74 to 1.81 Å [MoO₄ tetrahedron, angles 107 to 114°]", "O1, O2, O4, O6, O9 and O10": "1 Mo at 1.79 to 1.87 Å and 2 Zn at 1.95 to 2.24 Å", "O3, O5, O7, O8 and O11": "1 Mo at 1.74 to 1.79 Å and 1 Zn at 1.90 to 2.08 Å (Mo–O–Zn 133 to 156°)", "O12": "1 Mo at 1.77 Å and 2 Zn at 2.04 and 2.32 Å"}, "shortest_distances_of_other_pairs_Å": {"Zn–Zn": 3.11, "Zn–Mo": 3.29, "Mo–Mo": 3.85}, "lowest_mixture_of_other_formulas": [{"formula": "ZnMoO4", "space_group": "P2/c", "share_of_atoms": 0.811, "formation_energy_eV_per_atom": -1.896, "structure_is_from": "the Materials Project"}, {"formula": "ZnO", "space_group": "P6_3mc", "share_of_atoms": 0.108, "formation_energy_eV_per_atom": -1.71, "structure_is_from": "the Materials Project"}, {"formula": "MoO2", "space_group": "P4_2/mnm", "share_of_atoms": 0.081, "formation_energy_eV_per_atom": -2.052, "structure_is_from": "the Materials Project"}], "energy_above_that_mixture_meV_per_atom": 65}, "structure": {"cell": {"a": 6.99, "b": 8.171, "c": 9.907, "alpha": 103.95, "beta": 105.17, "gamma": 100.94}, "sites": [["Zn", "1a", 0, 0, 0], ["Zn", "2i", 0.0424, 0.6966, 0.5091], ["Zn", "2i", 0.2673, 0.7769, 0.2766], ["Zn", "2i", 0.3854, 0.4517, 0.1057], ["Mo", "2i", 0.0971, 0.5935, 0.8418], ["Mo", "2i", 0.227, 0.149, 0.7726], ["Mo", "2i", 0.4088, 0.226, 0.3849], ["O", "2i", 0.0182, 0.2213, 0.6783], ["O", "2i", 0.0599, 0.55, 0.6454], ["O", "2i", 0.1121, 0.8086, 0.9502], ["O", "2i", 0.1477, 0.536, 0.1484], ["O", "2i", 0.1767, 0.9269, 0.6841], ["O", "2i", 0.229, 0.1772, 0.9578], ["O", "2i", 0.2408, 0.2795, 0.4792], ["O", "2i", 0.2862, 0.0113, 0.2588], ["O", "2i", 0.3312, 0.5233, 0.9155], ["O", "2i", 0.3502, 0.7613, 0.4839], ["O", "2i", 0.4459, 0.3688, 0.2825], ["O", "2i", 0.4703, 0.253, 0.7673]], "relaxed_in": "r²SCAN+U (U = 2.7 eV on Mo)", "before_relaxation": {"source": "a calculated one from the Materials Project", "space_group": "P-1", "cell": {"a": 7.073, "b": 8.28, "c": 10.173, "alpha": 103.3, "beta": 105.62, "gamma": 100.92}, "sites": [["Zn", "1a", 0, 0, 0], ["Zn", "2i", 0.0442, 0.7002, 0.5116], ["Zn", "2i", 0.2678, 0.7776, 0.2825], ["Zn", "2i", 0.3851, 0.4591, 0.1058], ["Mo", "2i", 0.0967, 0.5971, 0.8359], ["Mo", "2i", 0.2287, 0.1456, 0.7715], ["Mo", "2i", 0.4055, 0.2208, 0.3783], ["O", "2i", 0.0168, 0.2106, 0.6694], ["O", "2i", 0.0599, 0.5449, 0.6413], ["O", "2i", 0.1098, 0.8127, 0.9386], ["O", "2i", 0.1457, 0.5393, 0.1533], ["O", "2i", 0.1882, 0.923, 0.6916], ["O", "2i", 0.2238, 0.1805, 0.9533], ["O", "2i", 0.2336, 0.2724, 0.4687], ["O", "2i", 0.2835, 0.0077, 0.2516], ["O", "2i", 0.3312, 0.5269, 0.9163], ["O", "2i", 0.3555, 0.7715, 0.4887], ["O", "2i", 0.4465, 0.3675, 0.2794], ["O", "2i", 0.4719, 0.2551, 0.7662]]}}, "notes_on_the_results": {"notes": ["DFT reaches this structure both by itself and after a learned potential has taken the relaxation's first steps. No distortion of lower symmetry was looked for, except any that an order of spins or orbitals brings, so the crystal may be unstable against one.", "Through its 4 to 6 O, each Zn shares edges with 0 to 2 Zn, and corners with 0 to 2 Zn (Zn–O–Zn 123°) and 4 to 6 Mo. Through their 4 O, Mo1 and Mo2 each share corners with 7 Zn. Through its 4 O, Mo3 shares corners with 5 Zn.", "The ZnMoO₄ in the mixture lies 7 meV per atom below a measured form, which is in space group P-1 (COD 1528282).", "Occupations of the d shells' natural orbitals, out of 1 for each spin, with U = 2.7 eV on Mo: Mo1, majority 0.96, 0.39, 0.37, 0.35, 0.33 and minority 0.36, 0.35, 0.33, 0.32, 0.25; Mo2, 0.40 × 2, 0.39 × 3 in both spins; Mo3, 0.41, 0.40 × 2, 0.39, 0.38 in both spins.", "The electrons with a U may settle in several states, and this is the lowest that a search found in this cell.", "The band gap is indirect, from the zone-boundary point k = (−0.5, 0.5, 0.5) to the zone-boundary point k = (0, 0.5, 0). The least direct gap lies at the zone-boundary point k = (0, 0.5, 0). Here k is in the reciprocal axes of the conventional cell."]}, "run_times": {"relaxation_and_ground_state": ["The learned potential PET-MAD, first guess at the structure, which DFT may not use (37 atoms): 18 s on 4 vCPUs (AMD EPYC).", "r²SCAN+U single point, 3 runs (37 atoms, spin-polarised): from 31 s (12 k-points, light settings) to 3.1 min (24 k-points) on 4 vCPUs, summing to 5.4 min.", "r²SCAN+U single point (37 atoms, 24 k-points, spin-polarised): 4 s on one H100 GPU.", "r²SCAN+U single point, 25 runs: from 8 s (37 atoms, 24 k-points, light settings) to 2.1 min (37 atoms, 84 k-points, spin-polarised) on 16 vCPUs, summing to 15 min.", "r²SCAN+U search for the lowest filling of the orbitals, 3 runs (37 atoms, 6 k-points, spin-polarised, light settings): 67 s to 20 min each on 4 vCPUs (Intel Xeon 6975P-C), summing to 32 min.", "r²SCAN+U relaxation, 2 runs (37 atoms, spin-polarised): 23 s (12 k-points, 9 steps) and 2.3 min (45 k-points, 13 steps) on 16 vCPUs (AMD EPYC).", "r²SCAN+U single point with band energies, 3 runs (37 atoms, 84 k-points, spin-polarised): from 2.2 min (bands at 93 k-points) to 3.7 min (bands at 45 k-points) on 16 vCPUs, summing to 8.7 min.", "Together these used 9.6 vCPU-hours and 4 s of an H100."]}}